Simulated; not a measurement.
{"formula": "ZrTiSi2Se2", "space_group": "P4mm", "property": "relaxed structure and formation energy", "method": {"name": "r²SCAN", "program": "dft", "known_error": "On layered and molecular crystals in our tests, it missed measured formation enthalpies by 0.09 eV per atom on average, and without dispersion forces made volumes 4% too large. Its competing phases and elements may have used any of our builds. Put on one zero, their energies agreed within 0.13 meV per atom in nine of ten, but about one magnetic run in fifty ended in another state."}, "notes": ["A learned potential took the relaxation's first steps, and DFT finished it. No distortion of lower symmetry was looked for, except any that an order of spins or orbitals brings, so the crystal may be unstable against one.", "The hull is built from a list of measured and predicted phases of these elements, in the same method. Most of those were relaxed by a learned potential and then loosely by DFT, which in a few left the potential's cell as it was.", "In our tests the cohesive energies of 22 transition metals missed by 0.4 eV per atom on average, and a compound carries its elements' errors in proportion.", "The states at the Fermi level are averaged over about 0.1 eV.", "A label such as Se1 counts that element's sites, in the structure's order.", "The TiSi₂ in the mixture lies 23 meV per atom below its usual form, which is in space group Fddd (COD 1532210).", "Our list of phases has no other structure of this formula, so none was compared."], "structure": {"cell": {"a": 3.509, "c": 8.828}, "sites": [["Zr", "1a", 0, 0, 0], ["Ti", "1b", 0.5, 0.5, 0.5248], ["Si", "2c", 0.5, 0, 0.7525], ["Se", "1a", 0, 0, 0.4101], ["Se", "1b", 0.5, 0.5, 0.1283]], "relaxed_in": "r²SCAN", "before_relaxation": {"source": "a calculated one from the Open Quantum Materials Database", "space_group": "P4mm", "cell": {"a": 3.557, "c": 8.339}, "sites": [["Zr", "1a", 0, 0, 0], ["Ti", "1b", 0.5, 0.5, 0.4973], ["Si", "2c", 0.5, 0, 0.7379], ["Se", "1a", 0, 0, 0.3831], ["Se", "1b", 0.5, 0.5, 0.1312]]}}, "values": {"formation_energy_eV_per_atom": -1.059, "energy_above_hull_meV_per_atom": 13, "cohesive_energy_eV_per_atom": 5.19, "band_gap_eV": 0.0, "states_at_fermi_level_per_eV_per_atom": 0.13, "unenhanced_sommerfeld_coefficient_mJ_per_K2_per_mol_of_atoms": 0.3, "density_g_per_cm3": 5.4, "volume_Å3_per_atom": 18.12, "magnetic_order": "none", "dimensions_of_bonding": 2, "is_polar": true, "nearest_neighbours_Å": {"Si–Si": 2.48, "Ti–Si": 2.67, "Ti–Se": 2.68, "Zr–Se": 2.73}, "neighbours": {"Zr": "4 Se at 2.73 Å, 4 Si at 2.80 Å and 4 Zr at 3.51 Å [1 more Se at 3.62 Å]", "Ti": "4 Si at 2.67 Å, 5 Se (4 at 2.68 and 1 at 3.50 Å) and 4 Ti at 3.51 Å", "Si": "4 Si at 2.48 Å, 2 Ti at 2.67 Å and 2 Zr at 2.80 Å", "Se1": "4 Ti at 2.68 Å", "Se2": "4 Zr at 2.73 Å and 1 Ti at 3.50 Å"}, "lowest_mixture_of_other_formulas": [{"formula": "ZrSiSe", "space_group": "P4/nmm", "share_of_atoms": 0.5, "formation_energy_eV_per_atom": -1.205, "structure_is_from": "the Materials Project"}, {"formula": "Ti5Se8", "space_group": "C2/m", "share_of_atoms": 0.271, "formation_energy_eV_per_atom": -1.353, "structure_is_by_analogy": true}, {"formula": "TiSi2", "space_group": "Cmcm", "share_of_atoms": 0.188, "formation_energy_eV_per_atom": -0.547, "structure_is_from": "the Materials Project"}, {"formula": "Si", "share_of_atoms": 0.042}], "energy_above_that_mixture_meV_per_atom": 13}, "notes_on_the_results": {"notes": ["Through its 4 Se, Zr shares edges with 4 Zr, and corners with 4 Zr (Zr–Se–Zr 131°) and 4 Ti. Through its 5 Se, Ti shares edges with 4 Ti, and corners with 4 Zr and 4 Ti (Ti–Se–Ti 136°). That count leaves out Si.", "The strongest bonds, judged by their lengths, form layers, and the shortest contact between those is Ti–Se at 3.50 Å. The longer bonds between the layers would make it count as three-dimensional if all were about 0.1 Å shorter, so calling it layered says little about how firmly the layers hold.", "The formation energy is relative to ω-Zr (lower in r²SCAN than its usual form), ω-Ti (lower in r²SCAN than its usual form), diamond Si and trigonal Se.", "No lower state came from starting with parallel spins.", "It has no gap, as the valence and conduction bands overlap, by at least 0.24 eV."]}, "run_times": {"relaxation_and_ground_state": ["The learned potential PET-MAD, first guess at the structure, which DFT may not use (6 atoms): 10 s on 4 vCPUs (AMD EPYC).", "r²SCAN single point, 5 runs (6 atoms): from 7 s (294 k-points, light settings) to 14 s (294 k-points, spin-polarised, light settings) on 4 vCPUs (AMD EPYC), summing to 55 s.", "r²SCAN relaxation, 2 runs (6 atoms): 14 s (192 k-points, 4 steps) and 20 s (384 k-points, 7 steps) on 4 vCPUs (AMD EPYC).", "r²SCAN relaxation (6 atoms, 784 k-points, 8 steps): 15 s on 16 vCPUs (AMD EPYC).", "r²SCAN single point with band energies, 3 runs (6 atoms, 384 k-points): from 6 s (bands at 17 k-points) to 16 s (bands at 205 k-points) on 4 vCPUs (AMD EPYC), summing to 33 s.", "r²SCAN single point with band energies (6 atoms, 384 k-points, bands at 614 k-points): 11 s on 16 vCPUs (AMD EPYC).", "Together these used 16 vCPU-minutes."]}}